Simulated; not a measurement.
{"series": "V on Al's site in different crystals, at a charge of 0, as a scatterer of heat", "what_changes": "the host, in order of its own conductivity", "about": "These values are gathered from the members' own records, and the series may have further members that aren't given here. A pair of members is compared in the methods that have both. The methods disagree on it if two put it in opposite orders, each by more than any stated margin, and it's otherwise too close to tell if one is within that margin. Signs are counted likewise. A percentage is null where the mean size is within the margin. Agreement between methods doesn't show that they're right.", "quantities": [{"quantity": "the thermal resistivity that 1e20 defects per cm³ add at 300 K, in m K/kW", "methods_and_checks": ["Each value is from VASP's force constants in that method, our T-matrix for one defect, and phono3py's Boltzmann equation, with our own sum over the three lowest branches. HSE06 and PBEsol take part of their force constants from r²SCAN, so the three aren't independent. Scattering by free carriers is left out, and for dopants that give them the measured added resistivity is typically four times r²SCAN's. For other impurities r²SCAN's is typically off by a factor of 1.6, either way. Both missed our pass mark of 1.5. Defects nearly always lower the conductivity, so the tally of signs says little here."], "members": [{"member": "Al2O3", "r²SCAN": 2.46, "HSE06": 2.14, "PBEsol": 2.85}, {"member": "AlAs", "r²SCAN": 7.58, "HSE06": 7.79, "PBEsol": 8.09}, {"member": "AlN", "r²SCAN": 2.43, "HSE06": 2.31, "PBEsol": 2.85}], "agreement": {"all methods": {"on_each_member's_sign": {"agree": 3, "disagree": 0}, "on_each_pair's_order": {"agree": 2, "disagree": 1}}, "HSE06 against r²SCAN": {"on_each_member's_sign": {"agree": 3, "disagree": 0}, "on_each_pair's_order": {"agree": 2, "disagree": 1}, "mean_difference": -0.0767, "mean_absolute_difference_as_percent_of_the_mean_size": 5.2, "mean_absolute_difference_in_changes_between_members_as_percent_of_their_mean_size": 10.3}, "PBEsol against r²SCAN": {"on_each_member's_sign": {"agree": 3, "disagree": 0}, "on_each_pair's_order": {"agree": 2, "disagree": 0, "too_close_to_tell": 1}, "mean_difference": 0.44, "mean_absolute_difference_as_percent_of_the_mean_size": 10.6, "mean_absolute_difference_in_changes_between_members_as_percent_of_their_mean_size": 2.3}}}, {"quantity": "the fall in the conductivity, as a mean over directions, at 300 K with 1e20 defects per cm³, in per cent", "methods_and_checks": ["Each value is from VASP's force constants in that method, our T-matrix for one defect, and phono3py's Boltzmann equation, with our own sum over the three lowest branches. HSE06 and PBEsol take part of their force constants from r²SCAN, so the three aren't independent. Scattering by free carriers is left out, and for dopants that give them the measured added resistivity is typically four times r²SCAN's. For other impurities r²SCAN's is typically off by a factor of 1.6, either way. Both missed our pass mark of 1.5. Defects nearly always lower the conductivity, so the tally of signs says little here."], "members": [{"member": "Al2O3", "r²SCAN": 8.7, "HSE06": 7.3, "PBEsol": 9.3}, {"member": "AlAs", "r²SCAN": 43.1, "HSE06": 43.7, "PBEsol": 36.4}, {"member": "AlN", "r²SCAN": 45.1, "HSE06": 43.6, "PBEsol": 46.8}], "agreement": {"margin": 1.0, "all methods": {"on_each_member's_sign": {"agree": 3, "disagree": 0}, "on_each_pair's_order": {"agree": 2, "disagree": 0, "too_close_to_tell": 1}}, "HSE06 against r²SCAN": {"on_each_member's_sign": {"agree": 3, "disagree": 0}, "on_each_pair's_order": {"agree": 2, "disagree": 0, "too_close_to_tell": 1}, "mean_difference": -0.767, "mean_absolute_difference_as_percent_of_the_mean_size": 3.6, "mean_absolute_difference_in_changes_between_members_as_percent_of_their_mean_size": 5.8}, "PBEsol against r²SCAN": {"on_each_member's_sign": {"agree": 3, "disagree": 0}, "on_each_pair's_order": {"agree": 3, "disagree": 0}, "mean_difference": -1.47, "mean_absolute_difference_as_percent_of_the_mean_size": 9.3, "mean_absolute_difference_in_changes_between_members_as_percent_of_their_mean_size": 23.1}}}, {"quantity": "the guest's mean stiffness against being moved alone, as a change in per cent from that of the atom that it replaces", "methods_and_checks": ["Each value is from VASP's force constants in that method, our T-matrix for one defect, and phono3py's Boltzmann equation, with our own sum over the three lowest branches. HSE06 and PBEsol take part of their force constants from r²SCAN, so the three aren't independent. Scattering by free carriers is left out, and for dopants that give them the measured added resistivity is typically four times r²SCAN's. For other impurities r²SCAN's is typically off by a factor of 1.6, either way. Both missed our pass mark of 1.5."], "members": [{"member": "Al2O3", "r²SCAN": 20.0, "HSE06": 24.0, "PBEsol": 17.0}, {"member": "AlAs", "r²SCAN": 14.0, "HSE06": 12.0, "PBEsol": 19.0}, {"member": "AlN", "r²SCAN": -11.0, "HSE06": -8.0, "PBEsol": -14.0}], "agreement": {"margin": 2.0, "all methods": {"on_each_member's_sign": {"agree": 3, "disagree": 0}, "on_each_pair's_order": {"agree": 2, "disagree": 0, "too_close_to_tell": 1}}, "HSE06 against r²SCAN": {"on_each_member's_sign": {"agree": 3, "disagree": 0}, "on_each_pair's_order": {"agree": 3, "disagree": 0}, "mean_difference": 1.67, "mean_absolute_difference_as_percent_of_the_mean_size": 20.0, "mean_absolute_difference_in_changes_between_members_as_percent_of_their_mean_size": 19.4}, "PBEsol against r²SCAN": {"on_each_member's_sign": {"agree": 3, "disagree": 0}, "on_each_pair's_order": {"agree": 2, "disagree": 0, "too_close_to_tell": 1}, "mean_difference": -0.333, "mean_absolute_difference_as_percent_of_the_mean_size": 24.4, "mean_absolute_difference_in_changes_between_members_as_percent_of_their_mean_size": 25.8}}}]}